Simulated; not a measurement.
{"formula": "YCo3B2", "space_group": "P6/mmm", "property": "magnetic ordering temperature, exchange couplings and magnons", "method": {"name": "r²SCAN linear response, with a classical Monte Carlo", "program": "The DFT code and UppASD 6.0.2"}, "notes": ["The spins are turned slightly, with all the electrons free to relax, and the energy is mapped on E = −Σ J e·e over pairs of unit vectors, so a positive J favours parallel spins.", "The model leaves out anisotropy, which can hold a collinear order against a small gain.", "The Curie–Weiss temperature is much rougher than an ordering temperature, and can have the wrong sign where couplings compete.", "A coupling's neighbours are the number of such pairs that an atom of its first site has, on average.", "The remaining notes are on the crystal's structure and ground state.", "r²SCAN puts the magnetic metals Cr, Fe and Co too low in energy beside many of their compounds, so one that has been made can seem unstable, most of all where that element is among its competing phases.", "r²SCAN can give a metal moments that are too large, or that the real one lacks, and can choose the wrong order."], "caution": "Some of these results are doubtful; see the notes after them.", "values": {"neel_temperature_K": null, "mean_field_temperature_K": null, "curie_weiss_temperature_K": 37, "model_keeps_the_order": false, "magnon_bandwidth_meV": null, "mean_spins_with_what_they_induce_μB": {"Co": 0.44}, "chief_couplings": [{"pair": "Co–Co", "distance_Å": 2.52, "neighbours": 4, "spins": "67% opposed", "J_meV": -6.0}, {"pair": "Co–Co", "distance_Å": 2.94, "neighbours": 2, "spins": "parallel", "J_meV": 23.4}, {"pair": "Co–Co", "distance_Å": 3.87, "neighbours": 8, "spins": "67% opposed", "J_meV": -1.6}, {"pair": "Co–Co", "distance_Å": 5.03, "neighbours": 4, "spins": "67% opposed", "J_meV": -2.3}, {"pair": "Co–Co", "distance_Å": 5.03, "neighbours": 2, "spins": "67% opposed", "J_meV": -0.1}, {"pair": "Co–Co", "distance_Å": 5.83, "neighbours": 8, "spins": "67% opposed", "J_meV": -0.5}, {"pair": "Co–Co", "distance_Å": 5.83, "neighbours": 4, "spins": "67% opposed", "J_meV": -0.1}, {"pair": "Co–Co", "distance_Å": 5.88, "neighbours": 2, "spins": "parallel", "J_meV": 7.0}]}, "structure": {"cell": {"a": 5.032, "c": 2.942}, "sites": [["Y", "1a", 0, 0, 0], ["Co", "3g", 0.5, 0, 0.5], ["B", "2c", "1/3", "2/3", 0]], "relaxed_in": "r²SCAN", "starting_structure": "a measured one from the Crystallography Open Database"}, "measured": ["Measurements find no magnetic order, below 10 K, from the magnetic susceptibility (quoted by Burzo and Vlaic, Journal of Magnetism and Magnetic Materials, 2024)."], "ground_state": {"method": "r²SCAN", "program": "dft", "energy_above_hull_meV_per_atom": 34, "magnetic_order": "antiferromagnetic", "kind_of_order_is_decided_in_this_method": null}, "notes_on_the_results": {"notes": ["The state that began with all its spins parallel has moments of quite other sizes, and lies 16 meV per spin above this order in r²SCAN, which is far less than in the model. So its spins don't follow the model, and none of these values can be relied on.", "In this calculation it is a metal.", "All of one atom's couplings add up to: Co +76.6 meV. In such a sum each counts as positive where it favours this order. The model fades them out between 12 and 24 Å, and each sum is of the faded ones, though the chief couplings are given whole. In the model, parallel spins lie 34 meV per spin above this order, with the structure held.", "Cooled in UppASD, the model ends in a spiral or canted state, 1.5 meV per spin below this order. That gain is 3.8% of the cooled state's energy. In that state the Co–Co pairs at 2.52 Å that are parallel in this order have a mean cosine of −0.50, and the Co–Co pairs at 2.52 Å that are opposed in this order have a mean cosine of −0.50.", "In a classical Monte Carlo (UppASD) the cooled state orders at 151 K, against 311 K in mean field. Since that state isn't the collinear order that was calculated, neither of its temperatures is given as a value. Couplings from small turns may not hold so far from the calculated order, so they suggest only that turning some spins would lower it. Moments this small change their size as they turn, which the model leaves out, so the temperatures may be wrong by a factor of two or more.", "The response is on a k-mesh of 850 points, with a smearing of 0.1 eV.", "A metal's distant couplings converge slowly. In our test on 142 metals of up to 16 atoms, by the force theorem, a k-mesh 1.5 times as fine, with the couplings faded out by 36 Å, changed the mean-field temperature by a median 1%. It changed those stiffnesses and magnon speeds that we would give as values by a median 3%, and one in ten by over 14%, and it reversed the order's stability against small turns in 9 of the metals.", "The remaining notes are on the crystal's structure and ground state.", "Whether the kind of order is decided isn't given, since it didn't pass our checks."]}, "run_times": {"this_property": ["r²SCAN single point (12 atoms, 112 k-points, spin-polarised, light settings): 18 s on 4 vCPUs (AMD EPYC).", "r²SCAN single point with exchange couplings (12 atoms, 850 k-points, spin-polarised): 27 min on 16 vCPUs (Intel Xeon).", "UppASD, classical Heisenberg Monte Carlo temperature scan with the model's ground state (6 spins and 7,996 couplings per cell, supercells of some thousands of spins): 16 min on 4 vCPUs (AMD EPYC).", "Together these used 8.3 vCPU-hours."]}}